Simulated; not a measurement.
{"material": "amorphous SiO₂/largely crystalline HfO₂ with an oxide layer of 75% Al and 25% Ho", "family": "dipole layers between amorphous silica and largely crystalline hafnia", "design": {"dopant": "Al", "codopant": "Ho", "share": 25}, "added_cations_1e14_per_cm2": {"Al": 5.44, "Ho": 1.81}, "method": "Learned potentials made this structure. NEP89 quenched the two films, and PET-MAD relaxed them, and then, with every mass set to 25 u, melted the middle of the stack at 5000 K, held it at 3200 K for 4.5 ps, cooled it to 1400 K in 9 ps and then to 100 K, and relaxed it. r²SCAN in our DFT code at 500 eV (PAW, Γ point, dipole correction) then relaxed it for up to 12 steps, towards 0.12 eV/Å. Atoms tagged 0 stayed where the potentials put them, and those tagged 2 moved as one body. The undoped stacks' and crystalline oxides' values were calculated beforehand in our DFT code, with the same PAW files. A threshold shift is the vacuum step of a blank, which is the same stack with a layer of HfO₂, less this stack's. The learned potential is poor for open 4f shells, so it melted Y in place of Ho, and only the DFT relaxation tells the two apart. There Ho is trivalent, with its 4f electrons held in the core, so their levels are left out of the gap.", "check_against_measurements": "This method missed its check: for six elements, differences between mean shifts were 0.32 V off, where 0.25 was allowed and predicting no change gives 0.44. That supports a large change's direction, and not its size. The other quantities are unchecked. Measured with Al alone, in other stacks: +40 mV for each 10¹⁴/cm² (Suarez-Segovia et al., IEEE Electron Device Letters), and +0.12 V for 0.56 nm of its oxide (Zheng et al., IEEE Transactions on Electron Devices, 2022). No measured shift was compared for Ho.", "limits": "There is no silicon channel, gate metal or fixed charge, and the layer was put at the interface by hand. The potentials have no explicit long-range electrostatics. PET-MAD's energies favour large dipoles more than r²SCAN's do, so it probably exaggerates differences between layers. The slab's free faces can set its gap. The melt's height is fixed by an assumed volume for each oxide, which the added thickness mostly repeats.", "note": "This is one small glass. Its step scatters from glass to glass by 0.6 to 1.2 V, depending on the layer, so only the mean of many is a prediction. A state's shares are as our DFT code divides it among the atoms, and another division would give other shares.", "caution": "Some of these results are doubtful; see the notes after them.", "zero_of_the_shifts": "The blank only adds HfO₂ to HfO₂, which should shift nothing, yet its vacuum step lies 0.26 ± 0.05 V from that of the stack with no layer, for an unknown cause. So the zero of these shifts is unsure by about that much, and those from the blank were mostly more negative than the measured ones.", "threshold_shift_of_all_cells_V": {"mean": 0.084, "standard_error": 0.072, "cells": 127, "mean_from_the_stack_with_no_layer": 0.348}, "r2SCAN": {"vacuum_step_hafnia_less_silica_eV": -1.468, "slab_gap_eV": 4.272, "highest_filled_state_shares": {"O": 0.95, "Si": 0.03, "Hf": 0.0, "Al": 0.01, "Ho": 0.0}, "lowest_empty_state_shares": {"O": 0.44, "Si": 0.01, "Hf": 0.48, "Al": 0.03, "Ho": 0.04}, "threshold_shift_V": 0.5, "largest_force_left_eV_per_angstrom": 0.042, "dopants": {"Al": {"effective_coordination_number": 4.05, "oxygen_bond_angstrom": 1.781, "share_of_its_oxygens_on_Si": 0.29, "share_of_its_oxygens_on_Hf": 0.57}, "Ho": {"effective_coordination_number": 5.21, "oxygen_bond_angstrom": 2.233, "share_of_its_oxygens_on_Si": 0.36, "share_of_its_oxygens_on_Hf": 0.64}}, "Si_O_Si_bridges": 43, "oxygens_on_one_Si": 10, "O_O_bonds": 0}, "structure_from_the_learned_potentials": {"cell_angstrom": [10.5, 10.5, 29.0], "elements": "O O O Si O O Si O O Si Si Si O O Si Si O Si O Si O Si Si Si O O Si O Si O O O Si Si O O Si O O Si O O Si O O O O O O O O O O Si O Si Si O O Si O O O O O O O O Si O O O O Hf Hf O O O O O O O O Hf Hf O O Hf O O O Hf O O O O Hf Hf O O O O Hf O Hf O O O Hf O Hf Hf O O O O O Hf Hf Hf O O O Hf Hf O O Hf O Hf O O O Hf O Hf O O O O Hf O Hf O Al Al Ho Al O O Al O Al O O O O Ho O O O O O Al", "tags": "01101111001111000100001000001101110101111011110100001100111001111000101021211221222121121211111111222211122221221211122112212211122222112112221111111111111111111111", "positions_angstrom": [[9.99, 1.163, 5.487], [6.862, 1.254, 10.919], [4.588, 8.81, 13.523], [6.334, 0.602, 7.277], [10.315, 8.419, 9.419], [9.778, 4.65, 11.915], [9.363, 3.372, 11.052], [0.482, 9.376, 11.652], [8.33, 4.993, 7.979], [7.31, 4.896, 9.243], [0.077, 1.722, 9.344], [4.255, 8.419, 10.049], [8.306, 9.468, 10.79], [0.17, 3.125, 10.119], [10.016, 8.405, 7.867], [2.273, 7.023, 7.097], [2.165, 5.665, 6.199], [6.811, 6.104, 11.835], [5.89, 4.426, 8.563], [10.462, 2.546, 6.276], [2.137, 4.033, 8.268], [7.879, 7.685, 6.053], [3.935, 5.59, 11.635], [8.198, 4.75, 6.362], [9.816, 9.944, 7.367], [5.176, 10.099, 6.725], [4.969, 8.501, 6.947], [7.59, 0.715, 6.258], [6.308, 1.33, 12.438], [7.267, 6.18, 10.233], [8.616, 7.689, 7.491], [3.35, 5.31, 13.099], [0.076, 6.004, 11.694], [9.698, 8.658, 10.874], [2.608, 6.528, 8.622], [8.008, 3.715, 10.196], [9.007, 10.452, 6.042], [5.48, 5.183, 11.701], [3.165, 4.661, 10.543], [7.787, 0.323, 10.014], [2.173, 0.422, 12.388], [3.49, 7.952, 6.502], [5.817, 8.992, 12.464], [9.521, 7.25, 11.605], [9.154, 1.05, 9.628], [7.461, 3.421, 18.118], [8.546, 9.016, 5.29], [0.928, 6.242, 13.023], [6.987, 0.029, 8.642], [0.841, 7.789, 7.146], [8.214, 6.169, 5.52], [1.482, 3.083, 5.915], [3.941, 7.094, 10.949], [4.178, 9.323, 15.006], [6.249, 7.796, 6.209], [5.566, 3.624, 7.164], [2.122, 5.194, 9.438], [7.646, 5.36, 12.945], [1.259, 0.732, 9.809], [2.477, 4.132, 6.683], [10.492, 2.224, 7.859], [9.436, 2.144, 12.099], [5.302, 9.287, 10.947], [2.858, 9.302, 10.169], [4.708, 1.634, 12.402], [5.664, 2.043, 7.477], [4.088, 3.887, 6.536], [4.992, 8.235, 8.536], [1.776, 10.23, 10.962], [6.736, 4.058, 6.116], [0.852, 5.803, 10.264], [9.41, 3.754, 5.932], [3.545, 0.417, 21.696], [8.838, 0.564, 19.528], [2.133, 5.674, 22.181], [1.988, 3.885, 18.269], [2.487, 9.098, 19.981], [8.753, 2.175, 23.661], [8.755, 9.171, 23.662], [2.314, 5.73, 20.066], [1.018, 0.424, 21.896], [6.269, 3.925, 21.896], [0.696, 9.175, 23.708], [6.513, 9.35, 17.737], [10.049, 0.423, 23.288], [1.787, 5.598, 15.6], [6.59, 10.307, 13.025], [2.134, 9.173, 22.182], [7.577, 5.689, 20.065], [8.754, 5.675, 23.663], [10.434, 1.888, 16.832], [8.779, 4.073, 19.605], [7.556, 2.101, 20.098], [3.251, 0.199, 14.778], [10.499, 7.682, 18.547], [4.856, 2.274, 20.065], [3.825, 7.285, 19.615], [5.137, 4.205, 16.114], [8.797, 7.418, 21.704], [3.504, 9.171, 23.654], [8.797, 0.419, 21.705], [0.695, 2.174, 23.709], [1.387, 9.153, 18.167], [4.952, 8.915, 19.077], [0.911, 5.738, 18.542], [6.27, 0.426, 21.896], [3.544, 3.921, 21.698], [1.016, 3.924, 21.893], [4.797, 7.424, 23.283], [2.518, 7.241, 17.88], [7.385, 9.175, 22.189], [2.132, 2.175, 22.181], [7.909, 9.274, 19.959], [5.943, 2.174, 23.709], [5.37, 9.362, 16.082], [4.048, 3.088, 14.948], [8.39, 0.085, 17.38], [4.796, 0.423, 23.282], [10.049, 3.923, 23.287], [1.182, 1.988, 18.463], [10.03, 2.393, 19.541], [1.018, 7.423, 21.895], [6.27, 7.425, 21.898], [3.677, 3.93, 19.554], [4.797, 3.923, 23.282], [5.944, 5.673, 23.71], [10.274, 0.691, 14.461], [3.244, 1.913, 13.629], [4.538, 6.02, 16.257], [7.384, 2.175, 22.188], [3.502, 2.172, 23.652], [3.504, 5.675, 23.653], [0.697, 5.672, 23.708], [10.049, 7.423, 23.287], [4.84, 3.346, 17.879], [8.685, 7.317, 19.52], [3.546, 7.419, 21.697], [2.405, 2.048, 20.087], [0.19, 0.009, 19.006], [8.794, 3.922, 21.705], [7.384, 5.674, 22.19], [5.943, 9.176, 23.709], [3.989, 0.419, 19.576], [0.544, 9.519, 16.297], [7.685, 3.909, 13.826], [1.826, 5.008, 13.936], [8.865, 3.466, 16.482], [2.977, 6.716, 16.158], [2.922, 8.317, 15.377], [9.316, 3.495, 14.415], [10.313, 2.316, 13.603], [6.624, 7.612, 12.401], [9.859, 0.334, 16.242], [7.534, 7.682, 17.941], [6.986, 4.172, 15.442], [10.115, 5.653, 20.034], [5.83, 0.682, 18.442], [1.281, 9.578, 14.124], [9.809, 4.746, 17.814], [1.482, 3.133, 13.637], [2.631, 0.437, 18.043], [4.778, 5.614, 19.477], [6.971, 2.428, 13.352], [6.164, 2.402, 18.837]]}, "structure_after_r2SCAN": {"cell_angstrom": [10.5, 10.5, 29.0], "elements": "O O O Si O O Si O O Si Si Si O O Si Si O Si O Si O Si Si Si O O Si O Si O O O Si Si O O Si O O Si O O Si O O O O O O O O O O Si O Si Si O O Si O O O O O O O O Si O O O O Hf Hf O O O O O O O O Hf Hf O O Hf O O O Hf O O O O Hf Hf O O O O Hf O Hf O O O Hf O Hf Hf O O O O O Hf Hf Hf O O O Hf Hf O O Hf O Hf O O O Hf O Hf O O O O Hf O Hf O Al Al Ho Al O O Al O Al O O O O Ho O O O O O Al", "tags": "01101111001111000100001000001101110101111011110100001100111001111000101021211221222121121211111111222211122221221211122112212211122222112112221111111111111111111111", "positions_angstrom": [[9.99, 1.163, 5.487], [6.843, 1.288, 10.874], [4.562, 8.854, 13.472], [6.334, 0.602, 7.277], [10.313, 8.433, 9.418], [9.773, 4.658, 11.9], [9.368, 3.378, 11.035], [0.477, 9.378, 11.648], [8.33, 4.993, 7.979], [7.31, 4.896, 9.243], [0.075, 1.724, 9.339], [4.249, 8.431, 10.034], [8.308, 9.497, 10.798], [0.186, 3.126, 10.118], [10.016, 8.405, 7.867], [2.273, 7.023, 7.097], [2.165, 5.665, 6.199], [6.812, 6.162, 11.824], [5.89, 4.426, 8.563], [10.462, 2.546, 6.276], [2.137, 4.033, 8.268], [7.879, 7.685, 6.053], [3.938, 5.617, 11.634], [8.198, 4.75, 6.362], [9.816, 9.944, 7.367], [5.176, 10.099, 6.725], [4.969, 8.501, 6.947], [7.59, 0.715, 6.258], [6.271, 1.396, 12.38], [7.244, 6.192, 10.216], [8.616, 7.689, 7.491], [3.319, 5.328, 13.082], [0.064, 6.016, 11.676], [9.688, 8.668, 10.867], [2.608, 6.528, 8.622], [8.012, 3.725, 10.19], [9.007, 10.452, 6.042], [5.484, 5.228, 11.744], [3.189, 4.682, 10.532], [7.784, 0.34, 10.005], [2.162, 0.438, 12.354], [3.49, 7.952, 6.502], [5.796, 9.048, 12.426], [9.498, 7.251, 11.569], [9.148, 1.07, 9.62], [7.446, 3.488, 18.033], [8.546, 9.016, 5.29], [0.905, 6.274, 13.006], [6.987, 0.029, 8.642], [0.841, 7.789, 7.146], [8.214, 6.169, 5.52], [1.482, 3.083, 5.915], [3.949, 7.121, 10.956], [4.132, 9.373, 14.944], [6.249, 7.796, 6.209], [5.566, 3.624, 7.164], [2.128, 5.194, 9.435], [7.672, 5.443, 12.932], [1.252, 0.724, 9.786], [2.477, 4.132, 6.683], [10.492, 2.224, 7.859], [9.428, 2.148, 12.075], [5.285, 9.331, 10.911], [2.84, 9.292, 10.154], [4.672, 1.699, 12.346], [5.664, 2.043, 7.477], [4.088, 3.887, 6.536], [4.992, 8.235, 8.536], [1.768, 10.229, 10.94], [6.736, 4.058, 6.116], [0.854, 5.801, 10.258], [9.41, 3.754, 5.932], [3.56, 0.492, 21.596], [8.844, 0.645, 19.433], [2.148, 5.749, 22.081], [1.981, 3.954, 18.182], [2.492, 9.178, 19.885], [8.768, 2.25, 23.561], [8.77, 9.246, 23.562], [2.315, 5.808, 19.965], [1.032, 0.499, 21.796], [6.284, 4.0, 21.796], [0.71, 9.25, 23.608], [6.504, 9.428, 17.651], [10.064, 0.498, 23.188], [1.764, 5.629, 15.571], [6.543, 10.378, 12.985], [2.148, 9.249, 22.082], [7.585, 5.768, 19.962], [8.769, 5.75, 23.564], [10.436, 1.962, 16.738], [8.777, 4.151, 19.508], [7.552, 2.173, 20.0], [3.212, 0.246, 14.721], [10.501, 7.759, 18.47], [4.858, 2.356, 19.981], [3.821, 7.359, 19.518], [5.131, 4.268, 16.029], [8.812, 7.493, 21.604], [3.518, 9.247, 23.554], [8.812, 0.494, 21.605], [0.71, 2.25, 23.609], [1.386, 9.221, 18.079], [4.96, 8.986, 18.995], [0.904, 5.808, 18.437], [6.284, 0.501, 21.796], [3.559, 3.996, 21.598], [1.031, 3.999, 21.793], [4.812, 7.499, 23.183], [2.518, 7.313, 17.784], [7.4, 9.25, 22.089], [2.146, 2.25, 22.081], [7.904, 9.347, 19.859], [5.958, 2.249, 23.61], [5.317, 9.418, 16.025], [4.047, 3.102, 14.903], [8.383, 0.183, 17.295], [4.811, 0.498, 23.182], [10.064, 3.998, 23.187], [1.187, 2.061, 18.364], [10.026, 2.464, 19.436], [1.033, 7.498, 21.795], [6.285, 7.5, 21.798], [3.678, 4.011, 19.459], [4.812, 3.999, 23.182], [5.958, 5.749, 23.61], [10.283, 0.726, 14.4], [3.217, 1.959, 13.578], [4.524, 6.084, 16.157], [7.398, 2.25, 22.088], [3.517, 2.247, 23.552], [3.519, 5.75, 23.553], [0.712, 5.748, 23.608], [10.064, 7.498, 23.187], [4.836, 3.43, 17.798], [8.682, 7.396, 19.407], [3.561, 7.495, 21.597], [2.41, 2.116, 19.984], [0.188, 0.084, 18.904], [8.809, 3.997, 21.605], [7.399, 5.75, 22.09], [5.958, 9.251, 23.609], [3.986, 0.499, 19.475], [0.541, 9.586, 16.228], [7.68, 3.967, 13.775], [1.794, 5.036, 13.91], [8.846, 3.512, 16.425], [2.958, 6.768, 16.075], [2.875, 8.364, 15.292], [9.299, 3.526, 14.364], [10.302, 2.35, 13.569], [6.624, 7.678, 12.372], [9.863, 0.4, 16.178], [7.542, 7.768, 17.83], [6.982, 4.22, 15.386], [10.126, 5.708, 19.933], [5.817, 0.763, 18.341], [1.26, 9.626, 14.064], [9.785, 4.833, 17.706], [1.46, 3.172, 13.602], [2.63, 0.51, 17.94], [4.78, 5.697, 19.394], [6.94, 2.512, 13.265], [6.156, 2.472, 18.75]]}, "notes_on_the_results": {"known_limit": "Where our DFT code holds a lanthanide's 4f shell in the core, it uses pslibrary's PAW files with an added f projector. That projector was set by agreement with VASP, so a repeat in VASP isn't wholly independent. "}, "run_times": ["melt and quench of 2 cells with the learned potential PET-MAD, 64 runs (164 atoms): 3,241 to 6,886 s each on 4 vCPUs (AMD EPYC, Intel Xeon).", "r²SCAN relaxation in our DFT code, 128 runs (164 atoms): 120 to 968 s each on 16 vCPUs (AMD EPYC, Intel Xeon).", "HSE06 single point in our DFT code, 4 runs (164 atoms): 566 to 756 s each on 16 vCPUs (AMD EPYC, Intel Xeon)."]}